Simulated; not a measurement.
{"material": "amorphous C₅₆B₄₄ at 2.977 g/cm³", "nominal_atomic_percent": {"B": 44.0, "C": 56.0}, "how_its_cells_were_made": "Learned potentials (NEPs) cooled 6 melts of about 100 atoms (starting temperature 4000 to 4400 K) at 8.8 to 150 K/ps, at the stated density. Of several coolings of each, the amorphous one of lowest energy was annealed by the learned potential PET-MAD. The amorphous ones were 6 from NEP89. VASP, in r²SCAN+rVV10 without spin, then relaxed each glass's atoms at 0 K. Springs hindered gas molecules from forming while it was hot. The density is an input. So fast a quench leaves far more dangling bonds than a real film has, and the composition may really crystallise or unmix.", "cells": 6, "density": {"method": "It's an input.", "g_per_cm3": 2.98}, "pressure": {"method": "The static pressure at that density, in r²SCAN+rVV10 by our DFT code.", "known_error": "It was within 1.5 GPa of VASP's in 19 films. It depends on the quench, and isn't a prediction of a deposited film's stress.", "caution": "Some of these results are doubtful; see the notes after them.", "gpa": 21.7, "notes_on_the_results": {"caution": ["At this density the quenched network is strongly compressed, so the values below aren't those of a film that is free of stress."]}}, "thermal_conductivity": {"method": "Calculated by the harmonic theory of Allen and Feldman, in r²SCAN+rVV10 without spin, by our plane-wave PAW DFT code. That relaxed each cell's atoms again at its volume, to 0.003 eV/Å, and found its force constants by perturbation theory, at 500 eV and the k-point (¼, ¼, ¼). They were interpolated to 4×4×4 wavevectors, with the long-ranged forces of the Born charges. Those forces are left out in cells 2, 3, 4 and 5, where the filled and empty levels at that k-point, which may be a defect's, lie within 0.5 eV, and the levels there are smeared by 0.05 eV. A mode's diffusivity sums its couplings to the others by the heat flux, and we gave that sum's delta function a Gaussian's standard deviation of 2.6 meV, which is four spacings of the lower half of the modes. The modes have Bose–Einstein statistics, and the structure is frozen at every temperature. Anharmonicity, the long free paths of sound waves, any electrons' heat and a film's interfaces are left out.", "known_error": "It failed its check, and can read far too low. For 17 films of silicon nitride, silicon and carbon at room temperature, it gave a median 0.7 of the measured value, and 0.4 to 1.0 for eight in ten. It told them apart no better than one constant does. Hydrogenated silicon came out at a third of the measured value, and a bulk diamond-like carbon at under a tenth. Three carbon films read 0.8 to 1.5 at room temperature, and 0.4 to 0.9 at 100 K.", "numerical_tests": "In tests on ten networks' cells, more k-points moved the value at 300 K by 1% or less, and the Born charges' forces by up to 3%. Twice the atoms raised silicon's by 11%. VASP's force constants, with our own sum, agreed within about 1% in one cell.", "cautions": ["Some of these results are doubtful; see the notes after them."], "at_300_k_w_per_m_k": 2.06, "its_standard_error_over_the_cells": 0.02, "by_cell_at_300_k_w_per_m_k": {"1": 2.02, "2": 1.97, "3": 2.1, "4": 2.1, "5": 2.09, "6": 2.11}, "thermal_diffusivity_at_300_k_mm2_per_s": 0.815, "by_temperature_w_per_m_k": {"100 K": 0.476, "150 K": 0.918, "200 K": 1.36, "250 K": 1.74, "300 K": 2.06, "400 K": 2.53, "500 K": 2.83, "600 K": 3.02}, "notes_on_the_results": {"cautions": ["In cells 1, 3, 4, 5 and 6, halving or doubling the Gaussian changes the value at 300 K by 10 to 14%.", "In every cell, halving or doubling the Gaussian changes the value at 100 K by 31 to 42%."]}}, "minimum_thermal_conductivity": {"method": "Cahill and Pohl's formula, for comparison, with the speeds of sound from Voigt's averages of VASP's r²SCAN+rVV10 elastic constants. For those a learned potential proposed how the ions follow a strain.", "known_error": "For 17 films, the value at 300 K was a median 0.75 of the measured one, and 0.55 to 1.5 for eight in ten. It told them apart no better than one constant does.", "longitudinal_and_transverse_speeds_km_per_s": [14.6, 8.51], "at_300_k_w_per_m_k": 1.9, "at_high_temperature_w_per_m_k": 5.1}, "thermodynamics": {"method": "Our harmonic sums over the same r²SCAN+rVV10 modes of our DFT code, at constant volume.", "known_error": "They weren't checked against measurements. They leave out anharmonicity, expansion, the glass transition and the configurational entropy.", "heat_capacity_j_per_g_k": {"100 K": 0.101, "150 K": 0.262, "200 K": 0.457, "250 K": 0.659, "300 K": 0.851, "400 K": 1.18, "500 K": 1.42, "600 K": 1.59}, "vibrational_entropy_at_300_k_j_per_k_and_mole_of_atoms": 5.36, "zero_point_energy_mev_per_atom": 148.0}, "vibrations": {"method": "Our sums over the same harmonic r²SCAN+rVV10 modes and Allen–Feldman diffusivities of our DFT code, with the cells pooled. A participation ratio is 1 where all atoms share a mode's energy equally.", "known_error": "They weren't checked against measurements. In four cells of various glasses, VASP's wavenumbers agreed within about 5 cm⁻¹ (root mean square). So small a cell describes the lowest band poorly, and overstates a localised mode's participation ratio.", "columns": ["per cent of the modes", "their mean diffusivity in mm²/s", "per cent of the conductivity at 300 K", "their mean participation ratio at Γ", "per cent of the infrared intensity at Γ, by the Born charges of cells 1 and 6"], "by_wavenumber_per_cm": {"0 to 100": [0.1, 7.502, 1.9, null, 0.0], "100 to 200": [1.5, 2.812, 12.4, 0.25, 0.4], "200 to 300": [4.2, 1.304, 15.1, 0.41, 2.4], "300 to 400": [7.0, 0.932, 16.1, 0.46, 4.3], "400 to 500": [9.0, 0.827, 16.0, 0.49, 5.0], "500 to 600": [10.2, 0.754, 13.9, 0.5, 6.7], "600 to 700": [10.3, 0.679, 10.4, 0.52, 6.2], "700 to 800": [9.2, 0.598, 6.5, 0.51, 8.0], "800 to 900": [8.6, 0.47, 3.7, 0.45, 8.0], "900 to 1000": [9.1, 0.336, 2.2, 0.41, 8.4], "1000 to 1100": [9.1, 0.231, 1.1, 0.37, 8.7], "1100 to 1200": [8.9, 0.144, 0.5, 0.3, 12.5], "1200 to 1300": [7.1, 0.079, 0.2, 0.2, 13.3], "1300 to 1400": [4.1, 0.035, 0.0, 0.1, 7.7], "1400 to 1500": [1.6, 0.012, 0.0, 0.04, 5.4], "1500 to 1600": [0.1, 0.012, 0.0, 0.03, 0.5], "1600 to 1700": [0.1, 0.005, 0.0, 0.02, 2.3]}}, "run_times": ["r²SCAN+rVV10 relaxation, perturbation theory with a field and Allen–Feldman sums in our DFT code, 2 runs (100 atoms): 321 to 342 s each on 16 vCPUs (AMD EPYC).", "r²SCAN+rVV10 relaxation, perturbation theory and Allen–Feldman sums in our DFT code, 4 runs (100 atoms): 236 to 321 s each on 16 vCPUs (AMD EPYC)."]}